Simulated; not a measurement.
{"formula": "CaIn8", "space_group": "I4/mmm", "property": "Bader charges", "method": {"name": "r²SCAN, with Bader's analysis of the density", "program": "our DFT code", "known_error": "In our tests on over 100 crystals, our DFT code's and VASP's mean charges of an element differed by 0.01 e in the median, and by about 0.3 e at most, in perchlorates, where our DFT code's match a calculation with all the electrons."}, "notes": ["A Bader charge is not an oxidation state: in a salt it's usually smaller, and in an alloy it also counts how the atoms share the space.", "Our own script averages the atoms' charges, and gives any maximum of the density on a bond between two like atoms of a non-metal or metalloid to those atoms.", "Electrons between the atoms, as in an electride, count as an atom's unless the density has a maximum there."], "values": {"mean_charges_e": {"Ca": 1.34, "In": -0.17}, "mean_basin_volumes_Å3": {"Ca": 15.4, "In": 27.7}}, "structure": {"cell": {"a": 9.983, "c": 4.76}, "sites": [["Ca", "2a", 0, 0, 0], ["In", "8h", 0.3279, 0.3279, 0], ["In", "8i", 0.3389, 0, 0]], "relaxed_in": "r²SCAN", "starting_structure": "a calculated one from the Alexandria database"}, "ground_state": {"method": "r²SCAN", "program": "our DFT code", "energy_above_hull_meV_per_atom": 50, "magnetic_order": "none"}, "run_times": {"this_property": ["Our DFT code, r²SCAN single point with Bader charges (9 atoms, 360 k-points): 21 s on 4 vCPUs (AMD EPYC)."]}}